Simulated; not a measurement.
{"formula": "CaLa2Pt", "space_group": "Cmcm", "property": "optical response and colour of a metal", "method": {"name": "r²SCAN", "program": "dft", "known_error": "In our tests on 21 metals, its reflectance near 633 nm missed the measured one by 4 percentage points in the median, but by 19 to 28 in copper, TiN and AuAl₂, and in an earlier test by 38 in VN."}, "notes": ["The spectrum is that of independent particles, without local fields or spin–orbit coupling. The free electrons' damping isn't calculated, but taken as 0.1 eV. The transitions between bands are smeared by 0.1 eV, and their lifetimes, which would smooth peaks and dips, are left out.", "A reflectance is a flat surface's at normal incidence, and the colour is that of its mirror reflection in daylight. They and ε are means over polarisations. The film is free-standing and has that mean ε, and the sunlight is AM1.5G. The sphere is far smaller than the wavelength, and a value for a range is a mean over photon energy.", "r²SCAN misplaces the f levels of La, so the transitions from or to them are unreliable.", "The lowest plasmon is taken as the first energy at which ε₁ rises through zero with an ε₂ under 2, or under 5 if that zero is sharp. The strongest peak of energy loss can lie far higher. Over 8 eV ε₁ often grazes zero, so the plasmon can be many eV wide, and another zero could have counted. Its energy hasn't been tested against measurement."], "caution": "The crystal's structure or ground state is in some doubt; see the notes after the results.", "values": {"unscreened_plasma_energy_of_free_electrons_eV": 2.44, "least_unscreened_plasma_energy_over_polarisations_eV": 2.28, "polarisation_of_plasmon_and_onset": "along c", "lowest_plasmon_eV": 10.63, "interband_onset_eV": null, "reflectance_percent": {"450 nm": 49, "550 nm": 62, "633 nm": 61, "650 nm": 62}, "permittivity_at_633_nm": {"ε1": -7.5, "ε2": 15}, "interband_ε2": {"0.5 eV": 83, "0.75 eV": 48, "1 eV": 40, "1.25 eV": 33, "1.5 eV": 25, "2 eV": 15, "3 eV": 5.5, "5 eV": 6.5}, "plasmonic_quality_−ε1/ε2_at_633_nm": 0.49, "colour_CIELAB": {"L*": 82, "a*": -4, "b*": 11, "C*": 12}, "sunlight_absorbed_by_an_opaque_piece_percent": 39, "daylight_through_a_10_nm_film_percent": 34, "width_of_hyperbolic_range_eV": 0.0, "absorption_of_a_small_sphere_in_water_um2_per_um3": {"400 to 700 nm": 30, "700 to 1350 nm": 5.0}, "mean_interband_ε2_from_800_to_2500_nm": 43}, "structure": {"cell": {"a": 4.156, "b": 12.939, "c": 9.364}, "sites": [["Ca", "4c", 0, 0.071, 0.25], ["La", "8f", 0, 0.3577, 0.0596], ["Pt", "4c", 0, 0.7633, 0.25]], "relaxed_in": "r²SCAN", "starting_structure": "a calculated one from the Alexandria database"}, "ground_state": {"method": "r²SCAN", "program": "dft", "energy_above_hull_meV_per_atom": 81, "magnetic_order": "none"}, "notes_on_the_results": {"notes": ["The free electrons' plasma energy is 2.44 eV (2.3 along a, 2.5 along b and 2.5 along c). The plasmon is given for light polarised along c, where the crystal conducts best. That polarisation's ε₁ first rises through zero at 0.33 eV, but with an ε₂ of 97 that is too damped to count as a plasmon. The lowest zero that is sharp, or has little loss, is the plasmon at 10.63 eV.", "Up to 8 eV, the mean ε₂ of the transitions between bands has a local peak of 8.6 at 4.2 eV. For light polarised along c, the ε₂ of the transitions between bands is already over 1 at 0.3 eV, the lowest energy that is looked at, so no onset is given. A clear window, in which it stays under 1 just above the plasmon, is looked for only where the plasmon lies under 5 eV.", "At 633 nm, depending on the polarisation, it reflects 62% along a, 60% along b and 62% along c, a contrast of 2 points.", "Between 0.5 and 5 eV, a small sphere of it in water absorbs with its most prominent peak at 2.95 eV, where its cross-section for each volume is 50 μm² per μm³ and ε is −3.4 + 5.4i for the polarisation that absorbs most. By 5 eV that cross-section has risen further, to 72. The sphere's plasmon needs ε₁ near −3.5 and a small ε₂.", "From 3.03 eV to 3.53 eV, ε₁ is negative for one polarisation and positive for another, and that is the widest of several such stretches. But to count as hyperbolic it has to be larger in size than ε₂ in both, and no such range is 0.05 eV wide. Within that stretch it comes nearest at 3.30 eV, where ε is 1.2 + 6.3i along a, −0.93 + 4.7i along b and 1.2 + 6.4i along c.", "The remaining notes are on the crystal's structure and ground state.", "Started from a learned potential's guess instead, DFT relaxes the crystal into another form, with space group Cmcm and 32.41 Å³ per atom, which is 7 meV per atom lower, and which the energy above the hull doesn't count."]}, "run_times": {"this_property": ["r²SCAN single point with independent-particle optics (8 atoms, 288 k-points, 144-point k-mesh for the optics, 188 bands, k·p interpolation between the k-points): 2.8 min on 4 vCPUs (AMD EPYC)."]}}